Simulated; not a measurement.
{"title": "HF breaking the Si–O back bond of (*N)(*O)₂Si(NH₂), with a second HF as the proton's relay, on amorphous Si₂N₂O with 1.7 NH₂, 3.4 OH and 3.4 NH per nm², at site 2", "sort": "cleavage of a back bond", "process": "chemical etching, by neutral molecules or atoms in a vacuum, with no ions, light or solvent", "equation": "(*N)(*O)₂Si(NH₂) + HF(g) + HF(g) → (*N)(*O)SiF(NH₂) + *OH + HF(g)", "notation": "A star marks an atom that is bound to the rest of the solid, a dot a dangling bond, and (g) one molecule or atom in the gas.", "surface": "amorphous Si₂N₂O with 1.7 NH₂, 3.4 OH and 3.4 NH per nm². The values are those of this slab's site 2 alone, and a glass's other sites can differ widely, even with the same formula.", "molecules": ["HF, hydrogen fluoride"], "series": [{"series": "A molecule breaks one of a surface atom's bonds (the etchant: HF; the surface: amorphous Si₂N₂O with 1.7 NH₂, 3.4 OH and 3.4 NH per nm²; the site: 2; the bond: to *O (a back bond); the atom's end groups: (NH₂); the atom's bonds to the solid: 3)", "what_changes": "the proton's relay", "here": "HF"}, {"series": "A molecule breaks one of a surface atom's bonds (the etchant: HF; the proton's relay: HF; the surface: amorphous Si₂N₂O with 1.7 NH₂, 3.4 OH and 3.4 NH per nm²; the site: 2; the atom's end groups: (NH₂); the atom's bonds to the solid: 3; the kind of bond: one to the solid)", "what_changes": "the bond", "here": "to *O (a back bond)"}, {"series": "A molecule breaks one of a surface atom's bonds (the etchant: HF; the proton's relay: HF; the surface: amorphous Si₂N₂O with 1.7 NH₂, 3.4 OH and 3.4 NH per nm²; the site: 2; the bond: to *O (a back bond); the atom's bonds to the solid: 3)", "what_changes": "the atom's end groups", "here": "(NH₂)"}, {"series": "A molecule breaks one of a surface atom's bonds (the etchant: HF; the proton's relay: HF; the atom's end groups: (NH₂); the atom's bonds to the solid: 3; the kind of bond: one to the solid)", "what_changes": "the surface and its site, and where an atom has unlike bonds the one that breaks", "here": "amorphous Si₂N₂O with 1.7 NH₂, 3.4 OH and 3.4 NH per nm²; site 2; (*N)(*O)₂Si(NH₂); bond to *O (a back bond)"}], "method": {"slab": "The slab was cut from a glass that learned NEP potentials quenched from the melt, and that r²SCAN+rVV10 relaxed to zero stress. Its lower part is held, and the cut bonds there are capped with H. The learned PET-MAD-S 1.6 annealed both the glass and the slab's top, and r²SCAN+rVV10 then chose among several forms. For this record DFT relaxed all but the 43 held atoms of the slab's 115 (Si₃₅N₃₈H₂₄O₁₈), in a periodic cell of 10.92 by 10.79 Å at 90° (1.18 nm²) that is 27.5 Å high. The cell's sides and the held atoms' places were set beforehand, with our DFT code, another plane-wave PAW code.", "dft": "Plane-wave PAW DFT in VASP 6.6.1, with a cutoff of 500 eV, the Γ point alone, Gaussian smearing of 0.01 eV and a dipole correction. Each gas is one molecule in a box, at the same cutoff. The PAW datasets are VASP's F_GW_new, H_GW, N_GW_new, O_GW_new and Si, whose projectors are applied in real space on slabs. Structures were converged on r²SCAN+rVV10's own forces, to 0.03 eV/Å unless a doubt says otherwise, by our optimiser, in which a learned potential only chooses the next point. Each energy is then a single point from a fresh start, with its total moment held at a whole number. Where a closed shell on a slab had orbitals that polarise easily, or a narrow gap, a start with opposed moments was tried too, and a triplet if that won, if the gap was narrow or, in r²SCAN+rVV10, if one atom had filled and empty levels close together. A molecule with a small gap was tried at other total moments. Other methods began from r²SCAN+rVV10's moments, and on a slab kept an open shell's total. The lowest state is given, and that search can miss a lower one. The values in HSE06-D3(BJ), rev-vdW-DF2 and RPBE are such single points on r²SCAN+rVV10's structures, and not those methods' own minima or saddles. RPBE has no dispersion term, so can put a state that dispersion binds, as it does a large adsorbed molecule, far too high. The values on a finer k-mesh are single points on the same structures. Short launches in RPBE start each run, seed its spins, and print the charges of r²SCAN+rVV10's orbitals, which they then hold still. Their energies and forces, of which VASP can warn, aren't used. HSE06's exact exchange is on VASP's coarser grid (PRECFOCK = Fast), which by an estimate puts about 1% of such cases off by 0.02 to 0.05 eV, or over 10% of a small value.", "search": "Paths were searched with the potential PET-MAD (PET-MAD-S 1.6, learned from r²SCAN without spin), with D3(BJ) added. From 2 choices of reacting atoms it relaxed 190 poses with the bonds half made, tried to climb from 20 of them to saddles, and drove the bonds from 16 other starts, and found 19 paths, repeats included. 5 of the lowest paths were then tried in DFT. The record gives one that runs downhill from the gas if there is one, and otherwise the lowest, preferring those without side reactions. Each saddle has a negative curvature in DFT, and was followed down on both sides. A lower path, or another reaction altogether, may exist. Any barrier between the gas and the path's start wasn't searched for in DFT. Beside those counts, a second search from 29 new starts, with another learned potential, offered DFT two further paths. The lowest product was also sought by a second search, from new starts. Adsorbed forms were then sought again, by 350 relaxations on PET-MAD, this time also keeping those in which a proton passes to a base. Some began on the nearby NH₂ groups, which was only tried for hydrogen halides. DFT relaxed none of the new forms. DFT also relaxed an adsorbed form that an earlier search had met on this surface, for this step or another. That gave the adsorbed complex.", "zero_point_terms": "They are harmonic, from the vibrations of 12 atoms at and around the reacting bonds, with all the others held. DFT's are from central differences of 0.03 Å, which soften the turning of an X–H, so that a free H₂'s or HF's reads up to about 200i cm⁻¹. "}, "known_errors": ["Where 17 saddles from the same search were set against experiments, mostly for small molecules on silicon and metals, r²SCAN+rVV10's energy from the gas was off by 0.38 eV on average (70% of their mean size), and too low in 16. Against seven measured activation energies of eliminations from silanes, halodisilanes and germanes in the gas, r²SCAN+rVV10 with zero-point terms was off by 0.18 eV on average (8%), and missed our mark on the changes between like reactions (0.28 eV off, or about 100% of their mean size). On those molecules ωB97M-V (7%) and CCSD(T) (5%) met our marks. The highest step of one atom's removal didn't predict the measured activation energies of eight whole etches of Si and SiO₂, and missed our mark. Three of those, all by halogens or their atoms, had a stage for which no path to a stable product was found, and the other five were off by 0.8 eV on average (about 80%). These checks, and any counts of repeated searches, are from calculations in our DFT code, another code. The quickest 26 of 28 steps that were searched afresh in both codes had the same sort of outcome, though in one a search found only a part of the path. Their r²SCAN+rVV10 barriers and other energies differed by a mean 0.018 eV (under 2%), and by at most 0.05 eV but for two reaction energies (0.13 and 0.28 eV), whose searches probably found different products. The other 2 weren't compared.", "In a random 44 steps with a whole barrier, a harder search from another seed moved that by a mean 0.04 eV (3%), and lowered no highest saddle by over 0.05 eV, but in two it found only a barrier 0.3 or 0.5 eV (5 or 48%) higher. Of eight with a partial or stray path, it lowered one by 1.05 eV (75% of those barriers' mean). Of 11 with no barrier, it gave a saddle in one. ", "Energies are electronic ones, extrapolated to no smearing, with no zero-point, thermal or entropy terms and no spin–orbit coupling. They hold for this slab and coverage, and the slab's size wasn't varied for this case.", "A lower adsorbed form may still lie nearby. "], "doubts": ["This is one patch of 1.2 nm² of one glass, whose sites differ from each other and from other patches'. Its top has tetrahedra that share an edge, which may be unusually reactive.", "Some of these results are doubtful; see the notes after them."], "reacting_bonds": {"mechanism_searched": "The reacting Si atom gains F, and the O atom from which it parts gains H. The proton goes by way of a second HF, which takes it and gives up one of its own.", "site_and_mechanism": "by a relay", "bonds_to_form": ["Si84–F116", "F118–H117", "O74–H119"], "bonds_to_break": ["F116–H117", "F118–H119", "Si84–O74"]}, "outcome": "Two saddles were found on the path. The step's largest rise is from the adsorbed complex to the products apart.", "values": [{"quantity": "barrier", "definition": "The energy of saddle 2 less that of the adsorbed complex. It's the path's largest rise from a minimum to a later saddle. The path itself starts 0.73 eV above the latter, and no barrier between those two was calculated. Each method takes its own largest such value, among the sound states that it calculated, so in RPBE it's from the adsorbed complex to saddle 1.", "eV": {"r²SCAN+rVV10": 1.18, "HSE06-D3(BJ)": 1.21, "rev-vdW-DF2": 1.21, "RPBE": 1.44, "r²SCAN+rVV10 on a finer k-mesh": 1.18}, "agreement": "The slab's 3 methods with dispersion span 0.03 eV, or 3% of r²SCAN+rVV10's value.", "zero_point_term_to_add_eV": {"r²SCAN+rVV10": 0.05}}, {"quantity": "saddle's energy from the gas", "definition": "The energy of saddle 2 less that of the reactants apart. It's negative where the saddle lies below the gas's level. Each method takes its own largest such value, among the sound states that it calculated, so in RPBE it's from the reactants apart to saddle 1.", "eV": {"r²SCAN+rVV10": -0.64, "HSE06-D3(BJ)": -0.42, "rev-vdW-DF2": -0.51, "RPBE": 0.43, "r²SCAN+rVV10 on a finer k-mesh": -0.64}, "agreement": "The slab's 3 methods with dispersion agree on the sign, and span 0.22 eV, or 34% of r²SCAN+rVV10's value. RPBE, without dispersion, has the opposite sign to r²SCAN+rVV10.", "zero_point_term_to_add_eV": {"r²SCAN+rVV10": 0.21}}, {"quantity": "reverse barrier", "definition": "The energy of saddle 2 less that of the path's end. It's the largest such rise on the way back from the path's end. Each method takes its own largest such value, among the sound states that it calculated, so in RPBE it's from the path's end to saddle 1.", "eV": {"r²SCAN+rVV10": 0.52, "HSE06-D3(BJ)": 0.52, "rev-vdW-DF2": 0.49, "RPBE": 0.68, "r²SCAN+rVV10 on a finer k-mesh": 0.52}, "agreement": "The slab's 3 methods with dispersion span 0.03 eV, or 6% of r²SCAN+rVV10's value.", "zero_point_term_to_add_eV": {"r²SCAN+rVV10": 0.0}}, {"quantity": "largest rise", "definition": "Each method's own largest rise from one state to a later one, between the reactants and the products, among the states that it calculated. In r²SCAN+rVV10 it's from the adsorbed complex to the products apart. In r²SCAN+rVV10 its surface after the step lies 0.22 eV above the lowest product found, so a better way to the gas may need up to that much less.", "eV": {"r²SCAN+rVV10": 1.4, "HSE06-D3(BJ)": 1.35, "rev-vdW-DF2": 1.37, "RPBE": 1.44, "r²SCAN+rVV10 on a finer k-mesh": 1.39}, "agreement": "The slab's 3 methods with dispersion span 0.05 eV, or 4% of r²SCAN+rVV10's value.", "zero_point_term_to_add_eV": {"r²SCAN+rVV10": -0.03}}, {"quantity": "adsorption energy", "definition": "The energy of the adsorbed complex less that of the reactants apart. It's negative where the gas binds, before it reacts. Only places near the reacting sites were searched.", "eV": {"r²SCAN+rVV10": -1.82, "HSE06-D3(BJ)": -1.64, "rev-vdW-DF2": -1.72, "RPBE": -1.01, "r²SCAN+rVV10 on a finer k-mesh": -1.82}, "agreement": "The slab's 3 methods with dispersion agree on the sign, and span 0.18 eV, or 10% of r²SCAN+rVV10's value. RPBE, without dispersion, has the same sign as r²SCAN+rVV10.", "zero_point_term_to_add_eV": {"r²SCAN+rVV10": 0.16}}, {"quantity": "reaction energy", "definition": "The energy of the products apart less that of the reactants apart. It's negative where the step releases energy. The surface after was relaxed from this path's end, and may not be in its lowest form.", "eV": {"r²SCAN+rVV10": -0.43, "HSE06-D3(BJ)": -0.29, "rev-vdW-DF2": -0.35, "RPBE": 0.01, "r²SCAN+rVV10 on a finer k-mesh": -0.43}, "agreement": "The slab's 3 methods with dispersion agree on the sign, and span 0.14 eV, or 33% of r²SCAN+rVV10's value.", "zero_point_term_to_add_eV": {"r²SCAN+rVV10": 0.12}}, {"quantity": "reaction energy to the lowest product found", "definition": "The same equation's energy, to the lowest product of a separate search over sites and conformers, which a learned potential proposed and DFT relaxed. No path to that product was calculated. This case's series take this value. Its route or site: by a relay. In it O78 is bonded to H119 and Si76; Si84 is bonded to F116, O74, N113 and N77; F116 is bonded to Si84; H119 is bonded to O78.", "eV": {"r²SCAN+rVV10": -0.65, "HSE06-D3(BJ)": -0.61, "rev-vdW-DF2": -0.49, "RPBE": -0.09, "r²SCAN+rVV10 on a finer k-mesh": -0.64}, "agreement": "The slab's 3 methods with dispersion agree on the sign, and span 0.16 eV, or 25% of r²SCAN+rVV10's value. RPBE, without dispersion, has the same sign as r²SCAN+rVV10."}, {"quantity": "reaction energy before anything leaves", "definition": "The energy of the path's end less that of the reactants apart.", "eV": {"r²SCAN+rVV10": -1.16, "HSE06-D3(BJ)": -0.94, "rev-vdW-DF2": -0.99, "RPBE": -0.25, "r²SCAN+rVV10 on a finer k-mesh": -1.17}, "agreement": "The slab's 3 methods with dispersion agree on the sign, and span 0.22 eV, or 19% of r²SCAN+rVV10's value. RPBE, without dispersion, has the same sign as r²SCAN+rVV10.", "zero_point_term_to_add_eV": {"r²SCAN+rVV10": 0.2}}, {"quantity": "desorption energy of what leaves", "definition": "The energy of the products apart less that of the path's end. It includes the surface's relaxation afterwards, and no barrier to it was searched for. In r²SCAN+rVV10 its surface after the step lies 0.22 eV above the lowest product found, so a better way to the gas may need up to that much less.", "eV": {"r²SCAN+rVV10": 0.74, "HSE06-D3(BJ)": 0.65, "rev-vdW-DF2": 0.65, "RPBE": 0.27, "r²SCAN+rVV10 on a finer k-mesh": 0.74}, "agreement": "The slab's 3 methods with dispersion agree on the sign, and span 0.09 eV, or 12% of r²SCAN+rVV10's value. RPBE, without dispersion, has the same sign as r²SCAN+rVV10.", "zero_point_term_to_add_eV": {"r²SCAN+rVV10": -0.08}}], "rate_constants": {"about": "log₁₀ of rates in s⁻¹ over one saddle at one site, by harmonic transition-state theory. Each takes its method's energies, and r²SCAN+rVV10's quantum vibrations of the atoms that the zero-point terms cover, with those under 50 cm⁻¹ raised to that. The spread is that of the methods with dispersion. It isn't the whole error, since tunnelling, other paths, anharmonic motion and the other atoms' entropy are left out. None is given where a barrier is too low for the theory, or from a molecule that the method binds by under 3kT. They haven't been checked against measurements, and aren't rates of growth or etching.", "tables": [{"of": "From the adsorbed complex over saddle 2. The molecule can desorb instead, so this doesn't rank gases by how readily they react. The products lie above this saddle, so the whole step can be far slower. In RPBE another of the path's rises is larger, so there the step can be slower than this.", "rates": [{"celsius": 25, "log10_per_second": {"r²SCAN+rVV10": -8.6, "HSE06-D3(BJ)": -9.2, "rev-vdW-DF2": -9.1, "RPBE": -10.8}, "spread_in_decades": 0.6}, {"celsius": 250, "log10_per_second": {"r²SCAN+rVV10": 0.4, "HSE06-D3(BJ)": 0.1, "rev-vdW-DF2": 0.2, "RPBE": -0.8}, "spread_in_decades": 0.3}, {"celsius": 600, "log10_per_second": {"r²SCAN+rVV10": 5.3, "HSE06-D3(BJ)": 5.1, "rev-vdW-DF2": 5.1, "RPBE": 4.6}, "spread_in_decades": 0.2}]}, {"of": "Backwards from the path's end over saddle 2. The molecule can desorb instead, so this doesn't rank gases by how readily they react. In RPBE another of the path's rises is larger, so there the step can be slower than this.", "rates": [{"celsius": 25, "log10_per_second": {"r²SCAN+rVV10": 3.6, "HSE06-D3(BJ)": 3.7, "rev-vdW-DF2": 4.2, "RPBE": 3.1}, "spread_in_decades": 0.6}, {"celsius": 250, "log10_per_second": {"r²SCAN+rVV10": 7.4, "HSE06-D3(BJ)": 7.5, "rev-vdW-DF2": 7.7, "RPBE": 7.1}, "spread_in_decades": 0.3}, {"celsius": 600, "log10_per_second": {"r²SCAN+rVV10": 9.4, "HSE06-D3(BJ)": 9.4, "rev-vdW-DF2": 9.6, "RPBE": null}, "spread_in_decades": 0.2}]}]}, "states": {"about": "All of these are r²SCAN+rVV10's, unless a key names another method. An atom's number is its place in the cell, and a bonded neighbour is any atom within about 1.3 times the sum of the covalent radii, which at a saddle can be a mere contact. Energies count from the surface before the step, with any arriving gas far away. An imaginary wavenumber is from DFT's curvature along a direction that the optimiser's model gave, so its size is roughly a lower limit. Stiff vibrations are the harmonic ones above 1300 cm⁻¹, of the atoms around the reacting bonds alone. A slab's gap and edges are those of the whole thin slab at its k-points, surface states and underside included, so they aren't the material's own. Where a molecule has no bound empty level, its LUMO is a state of its box. The dipole is the whole cell's, and is positive where its positive end is on top. Bader's charges are from VASP's smooth valence density, in basins that critic2 found, and in tests lay up to 0.23 e from those of our DFT code (about 6% of Si's, and 10% of H's). ", "in_order": [{"state": "the surface before the step", "is": "a minimum", "lengths_Å": {"Si84–O74": 1.63}, "stiff_vibrations_per_cm": [1572, 3529, 3615], "bonded_neighbours_Å": {"O74": "Si84 1.63, Si60 1.64", "Si84": "O74 1.63, O78 1.64, N113 1.71, N77 1.72"}, "bader_charges_e": {"O74": -1.63, "Si84": 3.18}, "gap_eV": {"r²SCAN+rVV10": 4.44, "HSE06-D3(BJ)": 5.19}, "band_edges_from_the_vacuum_eV": {"r²SCAN+rVV10": {"highest_filled": -5.58, "lowest_empty": -1.15}, "HSE06-D3(BJ)": {"highest_filled": -6.25, "lowest_empty": -1.06}}, "dipole_e_Å": -0.11, "angles_deg": {"Si84–O74–Si60": 126}}, {"state": "the first arriving gas", "is": "a molecule of HF", "lengths_Å": {"F116–H117": 0.92}, "stiff_vibrations_per_cm": [4055], "bonded_neighbours_Å": {"F116": "H117 0.92", "H117": "F116 0.92"}, "bader_charges_e": {"F116": -0.77, "H117": 0.77}, "homo_lumo_gap_eV": {"r²SCAN+rVV10": 9.72, "HSE06-D3(BJ)": 10.73}}, {"state": "the second arriving gas", "is": "a molecule of HF", "lengths_Å": {"F118–H119": 0.92}, "stiff_vibrations_per_cm": [4055], "bonded_neighbours_Å": {"F118": "H119 0.92", "H119": "F118 0.92"}, "bader_charges_e": {"F118": -0.77, "H119": 0.77}, "homo_lumo_gap_eV": {"r²SCAN+rVV10": 9.72, "HSE06-D3(BJ)": 10.73}}, {"state": "the adsorbed complex", "is": "a minimum off the path, the lowest that was found with the gas whole, which may lie at another site", "energy_eV": -1.82, "lengths_Å": {"F118–H117": 5.66, "F116–H117": 0.99, "F118–H119": 1.07, "H119–N113": 1.38, "H117–N79": 1.6}, "stiff_vibrations_per_cm": [1313, 1392, 1574, 1683, 2614, 3434, 3514], "bonded_neighbours_Å": {"N79": "H98 1.03, Si75 1.73, Si62 1.74", "N113": "H115 1.02, H114 1.02, Si84 1.76", "F116": "H117 0.99", "H117": "F116 0.99", "F118": "H119 1.07", "H119": "F118 1.07"}, "bader_charges_e": {"N79": -2.0, "N113": -1.6, "F116": -0.82, "H117": 0.72, "F118": -0.8, "H119": 0.68, "sum over the atoms from the gas": -0.22}, "gap_eV": {"r²SCAN+rVV10": 4.5, "HSE06-D3(BJ)": 5.28}, "dipole_e_Å": -0.44}, {"state": "the path's start", "is": "a minimum", "energy_eV": -1.09, "lengths_Å": {"Si84–F116": 3.68, "F118–H117": 1.73, "O74–H119": 1.31, "F116–H117": 0.94, "F118–H119": 1.06, "Si84–O74": 1.7}}, {"state": "saddle 1", "is": "a saddle", "energy_eV": -0.72, "lengths_Å": {"Si84–F116": 2.08, "F118–H117": 1.15, "O74–H119": 0.99, "F116–H117": 1.11, "F118–H119": 1.66, "Si84–O74": 1.79}, "angles_deg": {"H117–F116–Si84": 109, "O74–Si84–F116": 81, "F116–H117–F118": 167, "H119–F118–H117": 76, "F118–H119–O74": 150, "Si84–O74–H119": 119}, "stiff_vibrations_per_cm": [1484, 1566, 1645, 3239, 3544, 3651], "bonded_neighbours_Å": {"O74": "H119 0.99, Si60 1.76, Si84 1.79", "Si84": "O78 1.63, O74 1.79, N113 1.70, N77 1.72, F116 2.08", "F116": "H117 1.11, Si84 2.08", "H117": "F116 1.11, F118 1.15", "F118": "H117 1.15", "H119": "O74 0.99"}, "bader_charges_e": {"O74": -1.56, "Si84": 3.19, "F116": -0.82, "H117": 0.74, "F118": -0.79, "H119": 0.7}, "gap_eV": {"r²SCAN+rVV10": 4.56, "HSE06-D3(BJ)": 5.34}, "dipole_e_Å": -0.29}, {"state": "intermediate 1", "is": "a minimum", "energy_eV": -0.85, "lengths_Å": {"Si84–F116": 1.8, "F118–H117": 0.99, "O74–H119": 0.98, "F116–H117": 1.4, "F118–H119": 2.71, "Si84–O74": 1.84}}, {"state": "saddle 2", "is": "a saddle", "energy_eV": -0.64, "lengths_Å": {"Si84–F116": 1.73, "F118–H117": 0.97, "O74–H119": 0.97, "F116–H117": 1.44, "F118–H119": 2.87, "Si84–O74": 2.0}, "angles_deg": {"H117–F116–Si84": 134, "O74–Si84–F116": 76, "F116–H117–F118": 171, "H119–F118–H117": 54, "F118–H119–O74": 101, "Si84–O74–H119": 115}, "stiff_vibrations_per_cm": [1567, 3094, 3440, 3518, 3627], "bonded_neighbours_Å": {"O74": "H119 0.97, Si60 1.72, Si84 2.00", "Si84": "O78 1.63, O74 2.00, F116 1.73, N77 1.74, N113 1.77", "F116": "Si84 1.73", "H117": "F118 0.97", "F118": "H117 0.97", "H119": "O74 0.97"}, "bader_charges_e": {"O74": -1.52, "Si84": 3.19, "F116": -0.86, "H117": 0.79, "F118": -0.81, "H119": 0.69}, "gap_eV": {"r²SCAN+rVV10": 4.54, "HSE06-D3(BJ)": 5.35}, "dipole_e_Å": -0.3}, {"state": "the path's end", "is": "a minimum", "energy_eV": -1.16, "lengths_Å": {"Si84–F116": 1.63, "F118–H117": 0.95, "O74–H119": 0.97, "F116–H117": 1.57, "F118–H119": 2.84, "Si84–O74": 2.7}, "stiff_vibrations_per_cm": [1597, 3424, 3463, 3547, 3625], "bonded_neighbours_Å": {"O74": "H119 0.97, Si60 1.65", "Si84": "F116 1.63, O78 1.63, N77 1.69, N113 1.74", "F116": "Si84 1.63", "H117": "F118 0.95", "F118": "H117 0.95", "H119": "O74 0.97"}, "bader_charges_e": {"O74": -1.48, "Si84": 3.18, "F116": -0.85, "H117": 0.79, "F118": -0.8, "H119": 0.66}, "gap_eV": {"r²SCAN+rVV10": 4.53, "HSE06-D3(BJ)": 5.33}, "dipole_e_Å": -0.22}, {"state": "the surface after the step", "is": "a minimum", "lengths_Å": {"Si84–F116": 1.6, "O74–H119": 0.97, "Si84–O74": 2.68}, "stiff_vibrations_per_cm": [1591, 3479, 3557, 3640], "bonded_neighbours_Å": {"O74": "H119 0.97, Si60 1.65", "Si84": "F116 1.60, O78 1.64, N77 1.71, N113 1.75", "F116": "Si84 1.60", "H119": "O74 0.97"}, "bader_charges_e": {"O74": -1.49, "Si84": 3.19, "F116": -0.86, "H119": 0.67}, "gap_eV": {"r²SCAN+rVV10": 4.49, "HSE06-D3(BJ)": 5.3}, "band_edges_from_the_vacuum_eV": {"r²SCAN+rVV10": {"highest_filled": -5.76, "lowest_empty": -1.27}, "HSE06-D3(BJ)": {"highest_filled": -6.42, "lowest_empty": -1.12}}, "dipole_e_Å": -0.19}, {"state": "the leaving gas", "is": "a molecule of HF", "lengths_Å": {"F118–H117": 0.92}, "stiff_vibrations_per_cm": [4047], "bonded_neighbours_Å": {"H117": "F118 0.92", "F118": "H117 0.92"}, "bader_charges_e": {"H117": 0.75, "F118": -0.75}, "homo_lumo_gap_eV": {"r²SCAN+rVV10": 9.72, "HSE06-D3(BJ)": 10.72}}]}, "structures": {"about": "Positions in Å of the reacting groups and the atoms that hold them, with the vacuum along +z. The minima and saddles are r²SCAN+rVV10's. The slab is periodic in its plane, so two bonded atoms may be printed a cell apart.", "the path's start": "Si60 5.92 0.19 13.46; O74 6.57 1.02 14.81; N77 4.39 2.42 14.69; O78 6.89 3.67 14.86; Si84 5.91 2.48 15.37; N113 5.74 2.57 17.05; F116 8.42 2.41 18.06; H117 8.21 1.62 17.61; F118 7.96 0.27 16.56; H119 7.39 0.55 15.71", "saddle 1": "Si60 5.86 0.16 13.38; O74 6.57 0.98 14.77; N77 4.47 2.35 14.67; O78 6.70 3.77 14.84; Si84 5.96 2.49 15.51; N113 5.38 2.47 17.11; F116 7.77 2.32 16.52; H117 7.99 1.24 16.68; F118 8.14 0.09 16.60; H119 7.31 0.49 15.22", "saddle 2": "Si60 5.84 0.15 13.36; O74 6.59 0.98 14.67; N77 4.48 2.30 14.80; O78 6.80 3.74 14.81; Si84 5.96 2.61 15.64; N113 5.24 3.33 17.08; F116 7.29 2.03 16.60; H117 7.72 0.74 17.05; F118 8.12 -0.12 17.25; H119 7.56 0.87 14.62", "the path's end": "Si60 5.92 0.14 13.40; O74 6.79 0.86 14.60; N77 4.44 2.44 14.89; O78 6.92 3.70 15.07; Si84 5.71 2.97 15.88; N113 5.22 4.10 17.11; F116 6.18 1.77 16.86; H117 7.30 0.67 16.78; F118 8.00 0.06 17.01; H119 7.72 0.88 14.31"}, "notes_on_the_results": {"doubts": ["The path's start lies 0.73 eV above the adsorbed complex. No path up to it was converged, so a higher saddle may lie there."]}, "run_times": ["search for the lowest product with the learned potential PET-MAD and D3(BJ), 2 runs (117 to 119 atoms): 501 to 588 s each on 16 vCPUs (AMD EPYC).", "search for the step's paths with the learned potential PET-MAD and D3(BJ) (119 atoms): 8,254 s on 16 vCPUs (AMD EPYC).", "starts for a second search with the learned potential PET-MAD and D3(BJ) (119 atoms): 480 s on 8 vCPUs (AMD EPYC).", "searches for saddles and their ends with a learned potential, and not DFT (119 atoms): 345 s on one shared H100.", "single points on a second search's paths with the learned potential PET-MAD and D3(BJ) (119 atoms): 260 s on 4 vCPUs (Intel Xeon).", "r²SCAN+rVV10 relaxation in VASP, with the learned potential PET-MAD choosing the steps, 13 runs (115 to 119 atoms): 175 to 3,376 s each on 32 vCPUs (AMD EPYC, Intel Xeon).", "r²SCAN+rVV10 single point in VASP, after a rough start in RPBE, 25 runs (115 to 119 atoms): 162 to 433 s each on 32 vCPUs (AMD EPYC, Intel Xeon).", "r²SCAN+rVV10 relaxation of a molecule in VASP, with the learned potential PET-MAD choosing the steps, 2 runs (2 atoms): 62 to 112 s each on 8 vCPUs (AMD EPYC, Intel Xeon).", "r²SCAN+rVV10 single point of a molecule in VASP, after a rough start in RPBE, 4 runs (2 atoms): 38 to 94 s each on 8 vCPUs (AMD EPYC, Intel Xeon).", "r²SCAN+rVV10 search for saddles and their ends in VASP, with the learned potential PET-MAD choosing the steps (119 atoms): 6,125 s on 32 vCPUs (AMD EPYC).", "first guesses at the step's saddles with the learned potential PET-MAD and D3(BJ) (117 atoms): 374 s on 16 vCPUs (AMD EPYC).", "relaxations with a learned potential, and not DFT (117 atoms): 67 s on one shared H100.", "checks of the proposed structures with the learned potential PET-MAD and D3(BJ) (117 atoms): 20 s on 8 vCPUs (Intel Xeon).", "rev-vdW-DF2 single point in VASP, after a rough start in RPBE, 7 runs (115 to 119 atoms): 137 to 198 s each on 16 vCPUs (AMD EPYC, Intel Xeon).", "RPBE single point in VASP, after a rough start in RPBE, 7 runs (115 to 119 atoms): 118 to 214 s each on 16 vCPUs (AMD EPYC, Intel Xeon).", "HSE06-D3(BJ) single point in VASP, after a rough start in RPBE, 7 runs (115 to 119 atoms): 285 to 1,029 s each on 32 vCPUs (AMD EPYC).", "rev-vdW-DF2 single point of a molecule in VASP, after a rough start in RPBE, 2 runs (2 atoms): 28 to 34 s each on 8 vCPUs (AMD EPYC, Intel Xeon).", "RPBE single point of a molecule in VASP, after a rough start in RPBE, 2 runs (2 atoms): 15 to 20 s each on 8 vCPUs (AMD EPYC, Intel Xeon).", "HSE06-D3(BJ) single point of a molecule in VASP, after a rough start in RPBE, 2 runs (2 atoms): 21 to 30 s each on 8 vCPUs (AMD EPYC, Intel Xeon).", "r²SCAN+rVV10 force constants by finite differences in VASP, 6 runs (115 to 119 atoms): 2,974 to 5,667 s each on 32 vCPUs (AMD EPYC).", "r²SCAN+rVV10 force constants by finite differences in VASP, 2 runs (2 atoms): 263 to 270 s each on 8 vCPUs (AMD EPYC, Intel Xeon).", "search for adsorbed complexes with the learned potential PET-MAD and D3(BJ), 3 runs (119 atoms): 634 to 778 s each on 16 vCPUs (Intel Xeon)."]}